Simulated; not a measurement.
{"formula": "Ti2MoAl", "space_group": "P4/mmm", "property": "plasma frequency and Fermi velocity", "method": {"name": "r²SCAN", "program": "The DFT code and BoltzTraP2 26.3.1", "known_error": "In our tests on 28 metals, its plasma frequencies missed the measured ones by 13% in the median and were mostly too high, most of all in the magnets Fe and FeSn, at 1.7 and 2.6 times the measured."}, "notes": ["BoltzTraP2 interpolated the bands from 288 irreducible k-points. The sums over the Fermi surface are at 300 K, without spin–orbit coupling. The plasma frequency is Drude's, unscreened. All electrons are taken to have one mean free path λ, which isn't calculated. Correlations that make electrons heavier are left out."], "values": {"plasma_frequency_eV": 4.12, "rms_fermi_velocity_1e5_m_per_s": 4.25, "resistivity_times_mean_free_path_1e-16_ohm_m2": 12.8, "lowest_plasma_frequency_eV": 3.36, "highest_plasma_frequency_eV": 4.45, "resistivity_times_mean_free_path_along_best_axis_1e-16_ohm_m2": 11.3, "resistivity_times_mean_free_path_along_worst_axis_1e-16_ohm_m2": 17.7}, "structure": {"cell": {"a": 3.247, "c": 6.087}, "sites": [["Ti", "2g", 0, 0, 0.2345], ["Mo", "1c", 0.5, 0.5, 0], ["Al", "1d", 0.5, 0.5, 0.5]], "relaxed_in": "r²SCAN", "starting_structure": "a calculated one from the Open Quantum Materials Database"}, "ground_state": {"method": "r²SCAN", "program": "dft", "energy_above_hull_meV_per_atom": 0, "magnetic_order": "none"}, "notes_on_the_results": {"notes": ["The plasma frequency is 4.45 eV in the ab plane and 3.36 along c, with a root mean square of 4.12. On their own k-mesh, these sums have 0.58 states per eV and atom at the Fermi level.", "The resistivity times λ is 11.3 × 10⁻¹⁶ Ω m² in the ab plane and 17.7 along c, with a harmonic mean of 12.8."]}, "run_times": {"this_property": ["r²SCAN single point with band energies, 3 runs (4 atoms, 648 k-points): from 7 s (bands at 288 k-points) to 11 s (bands at 320 k-points) on 4 vCPUs (AMD EPYC), summing to 26 s.", "BoltzTraP2, band interpolation and Boltzmann transport, 2 runs (4 atoms, 5 bands): 4 s (126 irreducible k-points) and 4 s (288 irreducible k-points) on 4 vCPUs (AMD EPYC).", "Together these used 2.3 vCPU-minutes."]}}